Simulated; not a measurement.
{"material": "amorphous Al₄₉Si₂₈Hf₂₃ oxide", "nominal_atomic_percent": {"Al": 17.79, "Hf": 8.35, "O": 63.7, "Si": 10.16}, "how_its_cells_were_made": "The learned potential PET-MAD-S 1.6 cooled 6 melts of about 101 atoms (starting temperature 3900 to 4500 K) at 86 to 98 K/ps, with its pressure corrected to DFT's, to 45% of their starting temperature, and then to 300 K in a few ps. VASP, in r²SCAN+rVV10 without spin, then relaxed each glass's atoms and volume at 0 K. Springs kept the hot anions from pairing. So fast a quench leaves more disorder than a real glass has, and the composition may really crystallise or unmix.", "cells": 6, "density": {"method": "The volume that VASP's r²SCAN+rVV10 gave after the learned potential's quench.", "known_error": "It was 4% from the measured density (root mean square) in 45 oxide glasses and dense films.", "g_per_cm3": 4.48}, "thermal_conductivity": {"method": "Calculated by the harmonic theory of Allen and Feldman, in r²SCAN+rVV10 without spin, by our plane-wave PAW DFT code. That relaxed each cell's atoms again at its volume, to 0.003 eV/Å, and found its force constants by perturbation theory, at 500 eV and Γ. They were interpolated to 4×4×4 wavevectors, with the long-ranged forces of the Born charges. A mode's diffusivity sums its couplings to the others by the heat flux, and we gave that sum's delta function a Gaussian's standard deviation of 1.4 to 1.5 meV, which is four spacings of the lower half of the modes. The modes have Bose–Einstein statistics, and the structure is frozen at every temperature. Anharmonicity, the long free paths of sound waves, any electrons' heat and a film's interfaces are left out.", "known_error": "It usually reads low, and it failed its check on films. For about 55 bulk oxide glasses at room temperature, it gave a median 0.8 of the measured value, and 0.65 to 1.1 for eight in ten. About a quarter of those were measured as diffusivities, which we multiplied by our own heat capacities. For 19 oxide and nitride films the median was 0.8 too, but that range was 0.5 to 1.6, and it predicted the changes between one laboratory's films no better than assuming none. In–Zn and In–Ga–Zn oxides read 0.45 to 0.75, and no oxide of Hf or Zr could be checked. Other temperatures are nearly unchecked, and the cold values can be much lower still, as Si₃N₄'s was at 100 K.", "numerical_tests": "In tests on three to fourteen oxide cells each, other k-points, a higher cutoff or HSE06 moved the value at 300 K by under 2%. Twice the atoms moved Al₂O₃'s by 2%, and SiO₂'s by −1 ± 8%. VASP's force constants, with our own sum, agreed within 3% in two cells.", "at_300_k_w_per_m_k": 0.869, "its_standard_error_over_the_cells": 0.02, "by_cell_at_300_k_w_per_m_k": {"1": 0.911, "2": 0.826, "3": 0.871, "4": 0.869, "5": 0.816, "6": 0.919}, "thermal_diffusivity_at_300_k_mm2_per_s": 0.39, "by_temperature_w_per_m_k": {"100 K": 0.376, "150 K": 0.555, "200 K": 0.691, "250 K": 0.793, "300 K": 0.869, "400 K": 0.969, "500 K": 1.03, "600 K": 1.07}}, "minimum_thermal_conductivity": {"method": "Cahill and Pohl's formula, for comparison, with the speeds of sound from Voigt's averages of VASP's r²SCAN+rVV10 elastic constants. For those a learned potential proposed how the ions follow a strain.", "known_error": "For about 75 oxides and nitrides, the value at 300 K was a median 1.0 times the measured one, and 0.7 to 1.6 for eight in ten. Such cells' Young's moduli average about a fifth under the measured ones, so the speeds are probably a tenth low.", "longitudinal_and_transverse_speeds_km_per_s": [5.83, 3.28], "at_300_k_w_per_m_k": 1.1, "at_high_temperature_w_per_m_k": 1.3}, "thermodynamics": {"method": "Our harmonic sums over the same r²SCAN+rVV10 modes of our DFT code, at constant volume.", "known_error": "They weren't checked against measurements. They leave out anharmonicity, expansion, the glass transition and the configurational entropy.", "heat_capacity_j_per_g_k": {"100 K": 0.172, "150 K": 0.277, "200 K": 0.367, "250 K": 0.44, "300 K": 0.498, "400 K": 0.58, "500 K": 0.631, "600 K": 0.664}, "vibrational_entropy_at_300_k_j_per_k_and_mole_of_atoms": 15.2, "zero_point_energy_mev_per_atom": 89.2}, "vibrations": {"method": "Our sums over the same harmonic r²SCAN+rVV10 modes and Allen–Feldman diffusivities of our DFT code, with the cells pooled. A participation ratio is 1 where all atoms share a mode's energy equally.", "known_error": "They weren't checked against measurements. In four cells of various glasses, VASP's wavenumbers agreed within about 5 cm⁻¹ (root mean square). So small a cell describes the lowest band poorly, and overstates a localised mode's participation ratio.", "columns": ["per cent of the modes", "their mean diffusivity in mm²/s", "per cent of the conductivity at 300 K", "their mean participation ratio at Γ", "per cent of the infrared intensity at Γ, by the Born charges of every cell"], "by_wavenumber_per_cm": {"0 to 100": [5.5, 0.697, 14.7, 0.19, 0.5], "100 to 200": [13.0, 0.453, 22.1, 0.32, 2.5], "200 to 300": [13.7, 0.416, 19.9, 0.44, 4.9], "300 to 400": [13.5, 0.386, 16.3, 0.44, 8.8], "400 to 500": [12.4, 0.341, 11.4, 0.41, 12.5], "500 to 600": [10.5, 0.287, 6.8, 0.35, 11.8], "600 to 700": [8.2, 0.262, 4.0, 0.29, 13.2], "700 to 800": [6.8, 0.216, 2.2, 0.22, 11.9], "800 to 900": [5.8, 0.187, 1.2, 0.14, 11.1], "900 to 1000": [5.0, 0.166, 0.7, 0.12, 9.0], "1000 to 1100": [3.4, 0.158, 0.4, 0.08, 7.9], "1100 to 1200": [1.9, 0.163, 0.2, 0.05, 5.3], "1200 to 1300": [0.2, 0.07, 0.0, 0.02, 0.6]}}, "dielectric_response": {"method": "Perturbation theory in r²SCAN+rVV10 by our DFT code, on a shifted 2×2×2 mesh, with the ions' part from the harmonic modes at Γ. One soft mode can dominate that part in a cell, so these are medians over every cell.", "known_error": "These weren't themselves checked against measurements. In 356 oxide cells both constants were a median 2% above those of a method in VASP, whose static constant erred by about 25% against measured oxides. That one was 1.6 to 1.8 times too high for five of nine films with much La or Zr, and only 0.4 to 0.6 of the four highest measured constants, those of Nb₂O₅, SrTa₂O₆, LaLuO₃ and a bismuth borate.", "electronic_dielectric_constant": 2.96, "static_dielectric_constant": 9.09, "mean_born_charges_e": {"Al": 2.85, "Hf": 4.5, "O": -1.92, "Si": 3.32}}, "run_times": ["r²SCAN+rVV10 relaxation, perturbation theory with a field and Allen–Feldman sums in our DFT code, 6 runs (99 to 102 atoms): 442 to 551 s each on 16 vCPUs (AMD EPYC)."]}